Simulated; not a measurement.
{"formula": "ReO3F", "space_group": "P2/c", "property": "infrared spectrum", "method": {"name": "r²SCAN+rVV10, from the harmonic vibrations at Γ and the Born charges, with the response to a field in r²SCAN", "program": "dft", "known_error": "In our tests of r²SCAN on 200 measured infrared and Raman lines of 41 crystals, half of the frequencies were within 1.6% and nine in ten within 7%, soft ones worst, but no intensity was compared with a measurement."}, "notes": ["By symmetry, the optical modes are 21Ag + 24Bg, seen in Raman spectra alone; and 20Au + 22Bu, seen in infrared spectra alone.", "Only a few kinds of bond are examined in naming a mode's motion, so it may also stretch others.", "The lines are at their harmonic, transverse frequencies. Stability away from Γ wasn't calculated. Intensities are areas, averaged over directions and for a mole of the formula as it's written. A relative one has the largest as 100, and is null where symmetry forbids the line. Brackets give the direction of the field that is absorbed. Only the main shares of the kinetic energy are given.", "The values leave out spin–orbit coupling.", "The remaining notes are on the crystal's structure and ground state.", "The gap in r²SCAN+rVV10 is typically 20 to 30% too narrow, by our tests."], "structure": {"cell": {"a": 6.741, "b": 5.906, "c": 10.182, "beta": 90.05}, "sites": [["Re", "2e", 0, 0.0553, 0.25], ["Re", "4g", 0.3344, 0.2834, 0.8644], ["O", "2f", 0.5, 0.5507, 0.25], ["O", "4g", 0.1494, 0.2298, 0.1652], ["O", "4g", 0.1655, 0.032, 0.8908], ["O", "4g", 0.1881, 0.4993, 0.9107], ["O", "4g", 0.485, 0.2412, 0.9937], ["F", "2f", 0.5, 0.9553, 0.25], ["F", "4g", 0.1669, 0.234, 0.6877]], "relaxed_in": "r²SCAN+rVV10", "starting_structure": "a calculated one from the Materials Project"}, "values": {"infrared_active_lines": 42, "strongest_line_cm-1": 600, "its_intensity_km_per_mol": 606, "total_intensity_km_per_mol": 2275, "highest_polar_longitudinal_frequency_cm-1": 1065, "lines": [{"frequency_cm-1": 36, "symmetry": "Bg", "relative_intensity": null, "raman_active": true, "kinetic_energy": "Re 74%, O 16%"}, {"frequency_cm-1": 37, "symmetry": "Ag", "relative_intensity": null, "raman_active": true, "kinetic_energy": "Re 75%, O 17%"}, {"frequency_cm-1": 45, "symmetry": "Bg", "relative_intensity": null, "raman_active": true, "kinetic_energy": "Re 73%, O 18%"}, {"frequency_cm-1": 56, "symmetry": "Bu (⊥ b)", "relative_intensity": 0, "raman_active": false, "kinetic_energy": "Re 74%, O 26%"}, {"frequency_cm-1": 63, "symmetry": "Bg", "relative_intensity": null, "raman_active": true, "kinetic_energy": "Re 79%, O 20%"}, {"frequency_cm-1": 74, "symmetry": "Au (∥ b)", "relative_intensity": 0, "raman_active": false, "kinetic_energy": "Re 74%, O 24%"}, {"frequency_cm-1": 79, "symmetry": "Bg", "relative_intensity": null, "raman_active": true, "kinetic_energy": "Re 76%, O 22%"}, {"frequency_cm-1": 83, "symmetry": "Bu (⊥ b)", "relative_intensity": 0, "raman_active": false, "kinetic_energy": "Re 79%, O 19%"}, {"frequency_cm-1": 85, "symmetry": "Ag", "relative_intensity": null, "raman_active": true, "kinetic_energy": "Re 77%, O 21%"}, {"frequency_cm-1": 101, "symmetry": "Bu (⊥ b)", "relative_intensity": 0, "raman_active": false, "kinetic_energy": "O 60%, F 40%"}, {"frequency_cm-1": 116, "symmetry": "Bg", "relative_intensity": null, "raman_active": true, "kinetic_energy": "O 50%, F 46%"}, {"frequency_cm-1": 147, "symmetry": "Bg", "relative_intensity": null, "raman_active": true, "kinetic_energy": "O 80%"}, {"frequency_cm-1": 149, "symmetry": "Bu (⊥ b)", "relative_intensity": 6, "raman_active": false, "kinetic_energy": "O 47%, F 42%"}, {"frequency_cm-1": 156, "symmetry": "Ag", "relative_intensity": null, "raman_active": true, "kinetic_energy": "O 86%"}, {"frequency_cm-1": 158, "symmetry": "Bg", "relative_intensity": null, "raman_active": true, "kinetic_energy": "F 52%, O 39%"}, {"frequency_cm-1": 160, "symmetry": "Bu (⊥ b)", "relative_intensity": 4, "raman_active": false, "kinetic_energy": "O 69%, F 24%"}, {"frequency_cm-1": 161, "symmetry": "Au (∥ b)", "relative_intensity": 0, "raman_active": false, "kinetic_energy": "O 82%"}, {"frequency_cm-1": 172, "symmetry": "Au (∥ b)", "relative_intensity": 0, "raman_active": false, "kinetic_energy": "O 54%, Re 45%"}, {"frequency_cm-1": 176, "symmetry": "Ag", "relative_intensity": null, "raman_active": true, "kinetic_energy": "Re 50%, O 49%"}, {"frequency_cm-1": 178, "symmetry": "Bg", "relative_intensity": null, "raman_active": true, "kinetic_energy": "O 54%, Re 45%"}, {"frequency_cm-1": 178, "symmetry": "Bu (⊥ b)", "relative_intensity": 4, "raman_active": false, "kinetic_energy": "O 52%, Re 45%"}, {"frequency_cm-1": 182, "symmetry": "Bu (⊥ b)", "relative_intensity": 15, "raman_active": false, "kinetic_energy": "O 65%, Re 22%"}, {"frequency_cm-1": 183, "symmetry": "Au (∥ b)", "relative_intensity": 0, "raman_active": false, "kinetic_energy": "Re 77%, O 18%"}, {"frequency_cm-1": 185, "symmetry": "Ag", "relative_intensity": null, "raman_active": true, "kinetic_energy": "Re 77%, O 18%"}, {"frequency_cm-1": 195, "symmetry": "Bg", "relative_intensity": null, "raman_active": true, "kinetic_energy": "O 72%, Re 19%"}, {"frequency_cm-1": 206, "symmetry": "Au (∥ b)", "relative_intensity": 0, "raman_active": false, "kinetic_energy": "O 69%, Re 23%"}, {"frequency_cm-1": 208, "symmetry": "Bu (⊥ b)", "relative_intensity": 0, "raman_active": false, "kinetic_energy": "O 74%, Re 18%"}, {"frequency_cm-1": 217, "symmetry": "Ag", "relative_intensity": null, "raman_active": true, "kinetic_energy": "O 63%, Re 25%"}, {"frequency_cm-1": 218, "symmetry": "Bg", "relative_intensity": null, "raman_active": true, "kinetic_energy": "O 67%, Re 20%"}, {"frequency_cm-1": 239, "symmetry": "Ag", "relative_intensity": null, "raman_active": true, "kinetic_energy": "O 97%"}, {"frequency_cm-1": 248, "symmetry": "Au (∥ b)", "relative_intensity": 0, "raman_active": false, "kinetic_energy": "O 99%"}, {"frequency_cm-1": 265, "symmetry": "Au (∥ b)", "relative_intensity": 2, "raman_active": false, "kinetic_energy": "O 70%, Re 17%"}, {"frequency_cm-1": 266, "symmetry": "Bu (⊥ b)", "relative_intensity": 1, "raman_active": false, "kinetic_energy": "O 70%, Re 16%"}, {"frequency_cm-1": 274, "symmetry": "Bg", "relative_intensity": null, "raman_active": true, "kinetic_energy": "O 79%"}, {"frequency_cm-1": 279, "symmetry": "Au (∥ b)", "relative_intensity": 0, "raman_active": false, "kinetic_energy": "F 62%, O 31%"}, {"frequency_cm-1": 280, "symmetry": "Ag", "relative_intensity": null, "raman_active": true, "kinetic_energy": "F 69%, O 25%"}, {"frequency_cm-1": 281, "symmetry": "Bu (⊥ b)", "relative_intensity": 0, "raman_active": false, "kinetic_energy": "F 62%, O 31%"}, {"frequency_cm-1": 282, "symmetry": "Bg", "relative_intensity": null, "raman_active": true, "kinetic_energy": "F 64%, O 30%"}, {"frequency_cm-1": 286, "symmetry": "Ag", "relative_intensity": null, "raman_active": true, "kinetic_energy": "O 84%"}, {"frequency_cm-1": 291, "symmetry": "Bu (⊥ b)", "relative_intensity": 44, "raman_active": false, "kinetic_energy": "O 53%, F 37%"}, {"frequency_cm-1": 296, "symmetry": "Bg", "relative_intensity": null, "raman_active": true, "kinetic_energy": "O 55%, F 36%"}, {"frequency_cm-1": 339, "symmetry": "Bg", "relative_intensity": null, "raman_active": true, "kinetic_energy": "F 59%, O 37%"}, {"frequency_cm-1": 339, "symmetry": "Ag", "relative_intensity": null, "raman_active": true, "kinetic_energy": "F 58%, O 38%"}, {"frequency_cm-1": 340, "symmetry": "Au (∥ b)", "relative_intensity": 0, "raman_active": false, "kinetic_energy": "F 55%, O 39%"}, {"frequency_cm-1": 343, "symmetry": "Bu (⊥ b)", "relative_intensity": 0, "raman_active": false, "kinetic_energy": "F 58%, O 37%"}, {"frequency_cm-1": 380, "symmetry": "Au (∥ b)", "relative_intensity": 0, "raman_active": false, "kinetic_energy": "O 70%, F 28%"}, {"frequency_cm-1": 383, "symmetry": "Ag", "relative_intensity": null, "raman_active": true, "kinetic_energy": "O 69%, F 29%"}, {"frequency_cm-1": 389, "symmetry": "Bu (⊥ b)", "relative_intensity": 0, "raman_active": false, "kinetic_energy": "O 78%, F 16%"}, {"frequency_cm-1": 390, "symmetry": "Au (∥ b)", "relative_intensity": 0, "raman_active": false, "kinetic_energy": "O 54%, F 42%"}, {"frequency_cm-1": 394, "symmetry": "Bg", "relative_intensity": null, "raman_active": true, "kinetic_energy": "O 57%, F 41%"}, {"frequency_cm-1": 396, "symmetry": "Bu (⊥ b)", "relative_intensity": 1, "raman_active": false, "kinetic_energy": "O 62%, F 35%"}, {"frequency_cm-1": 398, "symmetry": "Au (∥ b)", "relative_intensity": 0, "raman_active": false, "kinetic_energy": "O 83%"}, {"frequency_cm-1": 398, "symmetry": "Ag", "relative_intensity": null, "raman_active": true, "kinetic_energy": "O 55%, F 43%"}, {"frequency_cm-1": 401, "symmetry": "Bg", "relative_intensity": null, "raman_active": true, "kinetic_energy": "O 84%"}, {"frequency_cm-1": 401, "symmetry": "Ag", "relative_intensity": null, "raman_active": true, "kinetic_energy": "O 82%"}, {"frequency_cm-1": 402, "symmetry": "Bg", "relative_intensity": null, "raman_active": true, "kinetic_energy": "O 60%, F 38%"}, {"frequency_cm-1": 404, "symmetry": "Bu (⊥ b)", "relative_intensity": 2, "raman_active": false, "kinetic_energy": "O 57%, F 41%"}, {"frequency_cm-1": 412, "symmetry": "Ag", "relative_intensity": null, "raman_active": true, "kinetic_energy": "F 50%, O 39%"}, {"frequency_cm-1": 414, "symmetry": "Au (∥ b)", "relative_intensity": 2, "raman_active": false, "kinetic_energy": "F 61%, O 28%"}, {"frequency_cm-1": 416, "symmetry": "Bu (⊥ b)", "relative_intensity": 8, "raman_active": false, "kinetic_energy": "F 76%"}, {"frequency_cm-1": 421, "symmetry": "Ag", "relative_intensity": null, "raman_active": true, "kinetic_energy": "F 72%, O 17%"}, {"frequency_cm-1": 421, "symmetry": "Au (∥ b)", "relative_intensity": 7, "raman_active": false, "kinetic_energy": "F 68%, O 21%"}, {"frequency_cm-1": 432, "symmetry": "Bg", "relative_intensity": null, "raman_active": true, "kinetic_energy": "F 78%"}, {"frequency_cm-1": 600, "symmetry": "Bu (⊥ b)", "relative_intensity": 100, "raman_active": false, "kinetic_energy": "O 97%", "motion": "stretches Re–O"}, {"frequency_cm-1": 601, "symmetry": "Bg", "relative_intensity": null, "raman_active": true, "kinetic_energy": "O 97%", "motion": "stretches Re–O"}, {"frequency_cm-1": 606, "symmetry": "Au (∥ b)", "relative_intensity": 0, "raman_active": false, "kinetic_energy": "O 85%"}, {"frequency_cm-1": 607, "symmetry": "Ag", "relative_intensity": null, "raman_active": true, "kinetic_energy": "O 85%"}, {"frequency_cm-1": 617, "symmetry": "Bu (⊥ b)", "relative_intensity": 3, "raman_active": false, "kinetic_energy": "O 82%", "motion": "stretches Re–O"}, {"frequency_cm-1": 618, "symmetry": "Au (∥ b)", "relative_intensity": 3, "raman_active": false, "kinetic_energy": "O 82%", "motion": "stretches Re–O"}, {"frequency_cm-1": 620, "symmetry": "Ag", "relative_intensity": null, "raman_active": true, "kinetic_energy": "O 82%", "motion": "stretches Re–O"}, {"frequency_cm-1": 620, "symmetry": "Bg", "relative_intensity": null, "raman_active": true, "kinetic_energy": "O 83%", "motion": "stretches Re–O"}, {"frequency_cm-1": 787, "symmetry": "Bu (⊥ b)", "relative_intensity": 56, "raman_active": false, "kinetic_energy": "O 94%", "motion": "stretches Re–O"}, {"frequency_cm-1": 790, "symmetry": "Ag", "relative_intensity": null, "raman_active": true, "kinetic_energy": "O 94%", "motion": "stretches Re–O"}, {"frequency_cm-1": 795, "symmetry": "Au (∥ b)", "relative_intensity": 46, "raman_active": false, "kinetic_energy": "O 94%", "motion": "stretches Re–O"}, {"frequency_cm-1": 826, "symmetry": "Bg", "relative_intensity": null, "raman_active": true, "kinetic_energy": "O 93%", "motion": "stretches Re–O"}, {"frequency_cm-1": 1018, "symmetry": "Bu (⊥ b)", "relative_intensity": 23, "raman_active": false, "kinetic_energy": "O 90%", "motion": "stretches Re–O"}, {"frequency_cm-1": 1018, "symmetry": "Bg", "relative_intensity": null, "raman_active": true, "kinetic_energy": "O 90%", "motion": "stretches Re–O"}, {"frequency_cm-1": 1021, "symmetry": "Au (∥ b)", "relative_intensity": 11, "raman_active": false, "kinetic_energy": "O 90%", "motion": "stretches Re–O"}, {"frequency_cm-1": 1023, "symmetry": "Bu (⊥ b)", "relative_intensity": 12, "raman_active": false, "kinetic_energy": "O 90%", "motion": "stretches Re–O"}, {"frequency_cm-1": 1025, "symmetry": "Ag", "relative_intensity": null, "raman_active": true, "kinetic_energy": "O 90%", "motion": "stretches Re–O"}, {"frequency_cm-1": 1025, "symmetry": "Bg", "relative_intensity": null, "raman_active": true, "kinetic_energy": "O 90%", "motion": "stretches Re–O"}, {"frequency_cm-1": 1051, "symmetry": "Bu (⊥ b)", "relative_intensity": 10, "raman_active": false, "kinetic_energy": "O 95%", "motion": "stretches Re–O"}, {"frequency_cm-1": 1052, "symmetry": "Ag", "relative_intensity": null, "raman_active": true, "kinetic_energy": "O 95%", "motion": "stretches Re–O"}, {"frequency_cm-1": 1055, "symmetry": "Au (∥ b)", "relative_intensity": 10, "raman_active": false, "kinetic_energy": "O 95%", "motion": "stretches Re–O"}, {"frequency_cm-1": 1059, "symmetry": "Ag", "relative_intensity": null, "raman_active": true, "kinetic_energy": "O 94%", "motion": "stretches Re–O"}, {"frequency_cm-1": 1060, "symmetry": "Au (∥ b)", "relative_intensity": 0, "raman_active": false, "kinetic_energy": "O 94%", "motion": "stretches Re–O"}, {"frequency_cm-1": 1061, "symmetry": "Bg", "relative_intensity": null, "raman_active": true, "kinetic_energy": "O 94%", "motion": "stretches Re–O"}]}, "ground_state": {"method": "r²SCAN+rVV10", "program": "dft", "energy_above_hull_meV_per_atom": 0, "magnetic_order": "none"}, "notes_on_the_results": {"notes": ["The Born charges, as means over directions and each element's atoms, are 4.72 for Re, −1.21 for O and −1.09 for F. A line's dipole needn't follow from the mean Born charges, since their principal values run from 3.50 to 6.70 for Re, from −4.29 to −0.27 for O and from −1.88 to −0.42 for F."]}, "run_times": {"this_property": ["r²SCAN+rVV10 finite-difference Γ-point phonons with their ground state (30 atoms, 24 k-points): 6.1 min on 16 vCPUs (Intel Xeon).", "r²SCAN DFPT permittivity and Born charges with their ground state (30 atoms, 24 k-points, further k-points of its own for the field's response): 20 s on 16 vCPUs (AMD EPYC).", "Together these used 1.7 vCPU-hours."]}}